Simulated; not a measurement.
{"material": "amorphous SiO₂/largely crystalline HfO₂ with an oxide layer of 75% Gd and 25% Ba", "family": "dipole layers between amorphous silica and largely crystalline hafnia", "design": {"dopant": "Ba", "codopant": "Gd", "share": 75}, "added_cations_1e14_per_cm2": {"Ba": 1.81, "Gd": 5.44}, "method": "Learned potentials made this structure. NEP89 quenched the two films, and PET-MAD relaxed them, and then, with every mass set to 25 u, melted the middle of the stack at 5000 K, held it at 3200 K for 4.5 ps, cooled it to 1400 K in 9 ps and then to 100 K, and relaxed it. r²SCAN in VASP at 420 eV (PAW, Γ point, dipole correction) then relaxed it for up to 12 steps, towards 0.12 eV/Å. Atoms tagged 0 stayed where the potentials put them, and those tagged 2 moved as one body. A threshold shift is the vacuum step of a blank, which is the same stack with a layer of HfO₂, less this stack's. The learned potential is poor for open 4f shells, so it melted Y in place of Gd, and only the DFT relaxation tells the two apart. There Gd is trivalent, with its 4f electrons held in the core, so their levels are left out of the gap. Our DFT code has no PAW file of Eu, Gd or Yb with 4f in the core, so VASP calculated these cells. The undoped ones are our DFT code's.", "check_against_measurements": {"summary": "This method missed its check against measured shifts twice. At first, against the stack with no layer, only three of La, Al, Y, Mg and Sc had the right sign, where four were asked. The blank was brought in after that, and Ti, Ta, Sr and three lanthanides were tried, the last with Y standing in for them in the melt. Differences between layers were then 0.32 V off (root mean square), where 0.25 was allowed and predicting no change gives 0.44. Against the blank, ten of the 11 shifts were too negative, and two of the three measured as positive weren't reproduced. The most negative shift was about twice the largest reported for it, and for the four new elements with negative measured shifts, differences were no better than predicting none. So the check supports a large change's direction, and not its size. Most measured doses are unknown, and two values are inferred from abstracts. The other elements, and the gap, thickness and energy, are unchecked.", "properties": {"threshold shift": {"bar": "missed, with differences between layers 0.32 V off, where 0.25 was allowed and predicting no change gives 0.44, and two of three measured positive shifts not reproduced", "least_change_taken_as_resolved": "0.75 V"}}}, "limits": "There is no silicon channel, gate metal or fixed charge, and the layer was put at the interface by hand. The potentials have no explicit long-range electrostatics. PET-MAD's energies favour large dipoles more than r²SCAN's do, so it probably exaggerates differences between layers. The slab's free faces can set its gap. The melt's height is fixed by an assumed volume for each oxide, which the added thickness mostly repeats.", "zero_of_the_shifts": "The blank only adds HfO₂ to HfO₂, which should shift nothing, yet its vacuum step lies 0.26 ± 0.05 V from that of the stack with no layer, for an unknown cause. So the zero of these shifts is unsure by about that much, and those from the blank were mostly more negative than the measured ones.", "cells": 128, "threshold_shift_V": {"mean": -0.857, "standard_error": 0.074}, "added_thickness_angstrom": {"mean": 2.763, "standard_error": 0.021}, "slab_gap_r2SCAN_plus_HSE06_opening_eV": {"mean": 4.95, "standard_error": 0.07}, "energy_per_cation_from_crystalline_oxide_eV": {"mean": -0.514, "standard_error": 0.031}, "single_cells_shifts_V": [0.44, -0.45, -1.94, -2.1, 0.39, 0.68, -1.01, -1.85, -0.73, -0.59, -0.79, -0.62, -0.37, 0.38, 0.41, -0.77, -1.73, -2.28, -0.68, -1.34, -1.69, -2.74, -0.39, -0.49, -0.62, 0.07, -2.41, 0.05, -1.12, -0.91, -0.83, -2.15, -1.34, -1.1, -1.03, -2.09, -0.38, -0.81, -1.41, 0.39, -0.02, -2.12, -0.86, -0.21, -1.0, -2.04, -0.55, 0.92, 0.28, -0.22, 0.17, -1.08, -0.83, -1.05, -0.64, -0.36, -0.12, -0.32, -0.32, -1.91, -1.12, -1.25, -0.85, -1.17, -1.05, 0.03, -1.23, -0.98, -1.12, -0.37, 0.02, 1.2, -0.53, -1.01, -0.84, -2.23, -1.1, -0.66, -2.02, -1.74, -1.92, 0.42, -1.31, -1.82, 0.08, -1.61, 0.07, 0.41, -0.46, -0.54, -1.06, -1.72, -0.35, -0.6, -1.29, -1.41, -2.35, -1.5, -1.66, -0.46, 0.21, -3.04, -1.0, -1.7, 0.12, -0.17, 0.3, -1.17, -0.77, -2.19, -0.15, -1.59, -0.18, -1.3, -0.59, -1.5, -2.68, -0.59, 0.26, -1.24, -0.63, 0.24, -1.72, -0.56, -1.18, -0.38, -0.3, -0.81], "report": "Means over 128 cells, each ± its standard error. Learned potentials melted, quenched and relaxed them, and r²SCAN relaxed their middles further.\nThreshold shift from the blank: −0.86 ± 0.07 V. Single cells scatter by 0.83 V, with quartiles of −1.36, −0.82 and −0.32 V.\nThat is a dipole of −0.31 ± 0.03 D for each added cation, counted positive where the hafnia's side is positive.\nFrom the stack with no layer, the shift would be −0.59 ± 0.07 V. The check against measurements didn't settle which zero is better.\nFormal ionic charges on the same atoms, with no electronic screening, would give −1.26 ± 0.33 V from the blank.\nNo measured shift was compared for Ba.\nMeasured with Gd alone, in other stacks: about −0.35 V from a cap of unknown dose, though +0.11 V without the gate's silicon overlayer (Caraveo-Frescas et al., Applied Physics Letters, 2012).\nBa: effective coordination number 5.6, with Ba–O bonds of 2.74 Å. Of its oxygens, 57% also bind Si and 48% Hf. Its depths have a standard deviation of 2.1 Å.\nGd: effective coordination number 5.2, with Gd–O bonds of 2.28 Å. Of its oxygens, 44% also bind Si and 60% Hf. Its depths have a standard deviation of 2.1 Å.\nAgainst the stack with no layer, Si–O–Si bridges change by −2.1 ± 0.2 a cell, and oxygens on just one Si by +4.4 ± 0.4. Against the blank, whose HfO₂ itself opens about two bridges, they change by −0.1 ± 0.2 and +0.3 ± 0.4.\nThickness added to the stack with no layer: +2.76 ± 0.02 Å. The melt was held 2.87 Å taller, by an assumed 39.5 Å³ for each added cation with its oxygen, so this thickness mostly repeats an input.\nGap of the whole slab: 4.95 ± 0.07 eV, against 5.09 in the blank. It is r²SCAN's mean of 3.87 eV, plus the 1.08 eV that HSE06 adds in 4 of the cells.\nIn r²SCAN the highest filled state lies 92% on O, with 33% in the two unmelted outer layers. In r²SCAN the lowest empty state lies 46% on Hf, 28% on O, 15% on Gd, 9% on Si, with 51% in the two unmelted outer layers. A state's shares are of its weight inside VASP's PAW spheres, and another division would give other shares.\nEnergy to take in a cation from BaO (space group 225, relaxed in r²SCAN in VASP) and Gd₂O₃ (space group 206, relaxed in r²SCAN in VASP): −0.51 ± 0.03 eV. It includes what the fast quench leaves in the glass.\nThe learned potential is poor for open 4f shells, so it melted Y in place of Gd, and only the DFT relaxation tells the two apart. The undoped ones are our DFT code's.\nr²SCAN's root mean square force on the melted atoms was 0.31 eV/Å before it relaxed them. The largest force left in a cell has a median of 0.19 eV/Å, and is at most 2.14.", "run_times": ["melt and quench of 2 cells with the learned potential PET-MAD, 64 runs (163 atoms): 2,073 to 5,103 s each on 4 vCPUs (AMD EPYC, Intel Xeon).", "r²SCAN relaxation in VASP, 128 runs (163 atoms): 1,079 to 4,768 s each on 16 vCPUs (AMD EPYC, Intel Xeon).", "HSE06 single point in VASP, 4 runs (163 atoms): 1,829 to 2,457 s each on 16 vCPUs (AMD EPYC, Intel Xeon)."]}